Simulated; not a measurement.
{"formula": "HgCl2", "space_group": "Pnma", "property": "the gap and the moments in a hybrid functional", "method": {"name": "a hybrid functional, starting from the crystal as relaxed in r²SCAN+rVV10", "program": "dft", "settings": {"hybrid": "PBE0"}, "run_in": "PBE0", "as_run": ["The DFT code calculated the crystal as relaxed in r²SCAN+rVV10, with no atom moved, in PBE0, which has 25% exact exchange at every range, with the rest of exchange and correlation from PBE."], "in_general": "Bands and any moments are made self-consistent in the hybrid from the ground state's magnetic order, with atoms held and without spin–orbit coupling. The less a crystal screens, the more exact exchange it needs. In our tests against 125 nonmagnetic solids' measured gaps, HSE06 was mostly nearer where PBE0 gave under 5 eV, which averaged 0.5 too wide. PBE0 was nearer above. Beyond 6.5 eV both fell short. The DFT code gives the levels and the moments, and our own scripts find the band edges among them."}, "notes": ["The DFT code calculated the crystal as relaxed in r²SCAN+rVV10, with no atom moved, in PBE0, which has 25% exact exchange at every range, with the rest of exchange and correlation from PBE."], "structure": {"cell": {"a": 12.642, "b": 5.863, "c": 4.269}, "sites": [["Hg", "4c", 0.1249, 0.25, 0.0462], ["Cl", "4c", 0.2676, 0.25, 0.3831], ["Cl", "4c", 0.4833, 0.25, 0.7941]], "relaxed_in": "r²SCAN+rVV10", "starting_structure": "a measured one from the Crystallography Open Database"}, "values": {"band_gap_by_PBE0_in_eV": 4.86}, "notes_on_the_results": {"notes": ["Band gap (PBE0): 4.86 eV, direct, at Γ. r²SCAN+rVV10's own gap is 3.16 eV, and direct."]}, "run_times": {"this_calculation": ["PBE0 single point with band energies (12 atoms, 30 k-points, bands at 8 k-points): 3.6 min on 16 vCPUs (AMD EPYC)."]}}